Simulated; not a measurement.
{"formula": "BaV2TeO8", "space_group": "P2_1/c", "property": "elastic stiffness", "method": {"name": "r²SCAN, from the stresses under strains of about 1% with the atoms relaxed, at 0 K", "program": "dft", "known_error": "In our tests of r²SCAN on semiconductors and insulators without moments, the bulk modulus was typically 6% from the measured one (167 crystals), and the shear modulus 4%, mostly too high (57)."}, "notes": ["The constants are the independent ones, in Voigt's notation, with x along a and y in the plane of a and b.", "The first three moduli are a polycrystal's, as Hill's means of Reuss's and Voigt's bounds, and they give the sound speeds and the Debye temperature. The hydrostatic bulk modulus is a single crystal's, in the limit of zero pressure. The minimum conductivity is Cahill's estimate of what vibrations alone would carry in the same solid fully disordered, at high temperature, and isn't the crystal's.", "An elastically stable crystal can still have unstable vibrations.", "The values leave out spin–orbit coupling.", "The remaining notes are on the crystal's structure and ground state.", "In our tests on thirteen oxides of pentavalent V, the gap in r²SCAN was from 13% narrower than the measured one to 30% wider, and more often wider."], "values": {"bulk_modulus_GPa": 40.7, "shear_modulus_GPa": 21.5, "young_modulus_GPa": 54.9, "poisson_ratio": 0.27, "elastically_stable": true, "elastic_constants_GPa": {"C11": 50.4, "C12": 36.9, "C13": 22.9, "C22": 99.7, "C23": 23.7, "C33": 71.4, "C44": 16.4, "C55": 20.1, "C66": 33.5, "C15": 1.7, "C25": 6.6, "C35": 10.0, "C46": -1.6}, "density_g_per_cm3": 4.55, "hydrostatic_bulk_modulus_GPa": 38.1, "bulk_modulus_bounds_GPa": [38.1, 43.2], "shear_modulus_bounds_GPa": [19.9, 23.2], "universal_anisotropy_index": 0.97, "bulk_over_shear_modulus": 1.89, "young_moduli_along_x_y_z_GPa": [33.4, 70.9, 56.5], "linear_compressibilities_along_x_y_z_per_TPa": [13.3, 3.28, 9.63], "longitudinal_sound_speed_km_per_s": 3.91, "transverse_sound_speed_km_per_s": 2.18, "mean_sound_speed_km_per_s": 2.42, "debye_temperature_K": 292, "minimum_lattice_thermal_conductivity_W_per_m_K": 0.75}, "structure": {"cell": {"a": 9.675, "b": 5.625, "c": 14.302, "beta": 111.8}, "sites": [["Ba", "4e", 0.2533, 0.1867, 0.161], ["V", "4e", 0.0185, 0.1508, 0.3649], ["V", "4e", 0.494, 0.1595, 0.4124], ["Te", "4e", 0.2161, 0.6666, 0.4079], ["O", "4e", 0.0674, 0.1277, 0.2662], ["O", "4e", 0.0749, 0.6202, 0.937], ["O", "4e", 0.1043, 0.0994, 0.941], ["O", "4e", 0.1638, 0.6712, 0.1733], ["O", "4e", 0.3457, 0.6126, 0.5439], ["O", "4e", 0.3626, 0.1372, 0.8595], ["O", "4e", 0.3737, 0.543, 0.9543], ["O", "4e", 0.487, -0.0103, 0.6807]], "relaxed_in": "r²SCAN", "starting_structure": "a measured one from the Crystallography Open Database"}, "ground_state": {"method": "r²SCAN", "program": "dft", "energy_above_hull_meV_per_atom": 3, "magnetic_order": "none"}, "run_times": {"this_property": ["r²SCAN relaxation in a fixed cell for the elastic constants, 9 runs (48 atoms, 30 k-points): from 44 s (7 steps) to 2.1 min (9 steps) on 16 vCPUs, summing to 12 min."]}}